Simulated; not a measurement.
{"formula": "TiS2", "space_group": "R-3m", "property": "infrared spectrum", "method": {"name": "r²SCAN+rVV10, from the harmonic vibrations at Γ and the Born charges, with the response to a field in r²SCAN", "program": "dft", "known_error": "In our tests of r²SCAN on 200 measured infrared and Raman lines of 41 crystals, half of the frequencies were within 1.6% and nine in ten within 7%, soft ones worst, but no intensity was compared with a measurement."}, "notes": ["By symmetry, the optical modes are A1g + Eg, seen in Raman spectra alone; and A2u + Eu, seen in infrared spectra alone.", "Only a few kinds of bond are examined in naming a mode's motion, so it may also stretch others.", "The lines are at their harmonic, transverse frequencies. Stability away from Γ wasn't calculated. Intensities are areas, averaged over directions and for a mole of the formula as it's written. A relative one has the largest as 100, and is null where symmetry forbids the line. Brackets give the direction of the field that is absorbed. Only the main shares of the kinetic energy are given.", "The remaining notes are on the crystal's structure and ground state.", "A crystal with this formula and space group has been made, but this one began from another, predicted structure, and needn't have the same arrangement of atoms."], "caution": "Some of these results are doubtful; see the notes after them.", "structure": {"cell": {"a": 3.411, "c": 17.816}, "sites": [["Ti", "3a", 0, 0, 0], ["S", "6c", 0, 0, 0.2544]], "relaxed_in": "r²SCAN+rVV10", "starting_structure": "a calculated one from the Open Quantum Materials Database"}, "values": {"infrared_active_lines": 2, "strongest_line_cm-1": null}, "ground_state": {"method": "r²SCAN+rVV10", "program": "dft", "energy_above_hull_meV_per_atom": 10, "magnetic_order": "none"}, "notes_on_the_results": {"notes": ["In r²SCAN+rVV10 the gap is only 0.09 eV, under our limit of 0.1 eV, below which the response to a field may not be converged. So the spectrum's numbers are only as calculated, and none but the number of lines counts as a value.", "The Born charges, as means over directions and each element's atoms, are 5.97 for Ti and −2.98 for S. A line's dipole needn't follow from the mean Born charges, since their principal values run from 1.67 to 8.11 for Ti and from −4.06 to −0.84 for S.", "The highest longitudinal wave lies at 397 cm⁻¹.", "The remaining notes are on the crystal's structure and ground state.", "The crystal lies 10 meV per atom above another structure of this formula, one from the Materials Project in space group P-3m1.", "In r²SCAN+rVV10, a gap as narrow as this crystal's is often half the real one, or less."]}, "run_times": {"this_property": ["r²SCAN+rVV10 finite-difference Γ-point phonons with their ground state (3 atoms, 784 k-points): 8 s on 16 vCPUs (AMD EPYC).", "r²SCAN DFPT permittivity and Born charges with their ground state (3 atoms, 784 k-points, 2,646-point k-mesh for the density and further k-points of its own for the field's response): 45 s on 4 vCPUs (AMD EPYC).", "Together these used 5.1 vCPU-minutes."]}}